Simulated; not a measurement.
{"formula": "Sr2Bi2Te5", "space_group": "P-3m1", "property": "infrared spectrum", "method": {"name": "r²SCAN+rVV10, from the harmonic vibrations at Γ and the Born charges, with the response to a field in r²SCAN", "program": "dft", "known_error": "In our tests of r²SCAN on 200 measured infrared and Raman lines of 41 crystals, half of the frequencies were within 1.6% and nine in ten within 7%, soft ones worst, but no intensity was compared with a measurement."}, "notes": ["By symmetry, the optical modes are 4A1g + 4Eg, seen in Raman spectra alone; and 4A2u + 4Eu, seen in infrared spectra alone.", "Only a few kinds of bond are examined in naming a mode's motion, so it may also stretch others.", "The lines are at their harmonic, transverse frequencies. Stability away from Γ wasn't calculated. Intensities are areas, averaged over directions and for a mole of the formula as it's written. A relative one has the largest as 100, and is null where symmetry forbids the line. Brackets give the direction of the field that is absorbed. Only the main shares of the kinetic energy are given.", "The remaining notes are on the crystal's structure and ground state.", "Without spin–orbit coupling, the gap in r²SCAN+rVV10 of a compound of Pb, Bi or Po can be far wider than the real one, as it is in PbTe and Bi₂Te₃.", "With spin–orbit coupling a gap in r²SCAN+rVV10 is usually too narrow, so it needn't be nearer the real one than the gap without."], "caution": "Some of these results are doubtful; see the notes after them.", "structure": {"cell": {"a": 4.537, "c": 18.151}, "sites": [["Sr", "2d", "1/3", "2/3", 0.1095], ["Bi", "2c", 0, 0, 0.3306], ["Te", "1a", 0, 0, 0], ["Te", "2d", "1/3", "2/3", 0.4201], ["Te", "2d", "1/3", "2/3", 0.78]], "relaxed_in": "r²SCAN+rVV10", "starting_structure": "a calculated one, made by putting other elements into a structure from the Materials Project or the Crystallography Open Database and relaxing it with the learned potential PET-OMat"}, "values": {"infrared_active_lines": 8, "strongest_line_cm-1": 80, "its_intensity_km_per_mol": 823, "total_intensity_km_per_mol": 2438, "highest_polar_longitudinal_frequency_cm-1": 174, "lines": [{"frequency_cm-1": 24, "symmetry": "Eg", "relative_intensity": null, "raman_active": true, "kinetic_energy": "Bi 65%, Te 33%"}, {"frequency_cm-1": 37, "symmetry": "A1g", "relative_intensity": null, "raman_active": true, "kinetic_energy": "Bi 49%, Te 48%"}, {"frequency_cm-1": 39, "symmetry": "Eu (⊥ c)", "relative_intensity": 32, "raman_active": false, "kinetic_energy": "Bi 39%, Te 38%, Sr 23%"}, {"frequency_cm-1": 65, "symmetry": "A2u (∥ c)", "relative_intensity": 0, "raman_active": false, "kinetic_energy": "Te 61%, Sr 21%, Bi 19%"}, {"frequency_cm-1": 66, "symmetry": "Eg", "relative_intensity": null, "raman_active": true, "kinetic_energy": "Te 58%, Sr 26%, Bi 16%", "motion": "stretches Bi–Te"}, {"frequency_cm-1": 80, "symmetry": "Eu (⊥ c)", "relative_intensity": 100, "raman_active": false, "kinetic_energy": "Te 82%, Bi 15%", "motion": "stretches Bi–Te"}, {"frequency_cm-1": 101, "symmetry": "A1g", "relative_intensity": null, "raman_active": true, "kinetic_energy": "Te 79%, Sr 17%", "motion": "stretches Bi–Te"}, {"frequency_cm-1": 102, "symmetry": "Eu (⊥ c)", "relative_intensity": 41, "raman_active": false, "kinetic_energy": "Te 87%", "motion": "stretches Bi–Te"}, {"frequency_cm-1": 104, "symmetry": "Eg", "relative_intensity": null, "raman_active": true, "kinetic_energy": "Te 58%, Sr 25%, Bi 17%", "motion": "stretches Bi–Te"}, {"frequency_cm-1": 111, "symmetry": "A2u (∥ c)", "relative_intensity": 12, "raman_active": false, "kinetic_energy": "Te 95%"}, {"frequency_cm-1": 114, "symmetry": "Eg", "relative_intensity": null, "raman_active": true, "kinetic_energy": "Te 50%, Sr 47%", "motion": "stretches Sr–Te"}, {"frequency_cm-1": 124, "symmetry": "Eu (⊥ c)", "relative_intensity": 52, "raman_active": false, "kinetic_energy": "Sr 59%, Te 41%", "motion": "stretches Sr–Te"}, {"frequency_cm-1": 133, "symmetry": "A2u (∥ c)", "relative_intensity": 28, "raman_active": false, "kinetic_energy": "Te 53%, Bi 35%", "motion": "stretches Bi–Te"}, {"frequency_cm-1": 140, "symmetry": "A1g", "relative_intensity": null, "raman_active": true, "kinetic_energy": "Te 50%, Bi 46%", "motion": "stretches Bi–Te"}, {"frequency_cm-1": 150, "symmetry": "A2u (∥ c)", "relative_intensity": 32, "raman_active": false, "kinetic_energy": "Sr 50%, Te 39%", "motion": "stretches Sr–Te"}, {"frequency_cm-1": 163, "symmetry": "A1g", "relative_intensity": null, "raman_active": true, "kinetic_energy": "Sr 76%, Te 23%", "motion": "stretches Sr–Te"}]}, "ground_state": {"method": "r²SCAN+rVV10", "program": "dft", "energy_above_hull_meV_per_atom": 36, "magnetic_order": "none"}, "notes_on_the_results": {"notes": ["The Born charges, as means over directions and each element's atoms, are 2.71 for Sr, 4.74 for Bi and −2.98 for Te. A line's dipole needn't follow from the mean Born charges, since their principal values run from 2.22 to 3.67 for Sr, from 1.77 to 6.23 for Bi and from −3.98 to −0.38 for Te.", "Spin–orbit coupling closes the gap in r²SCAN+rVV10, so these values, which leave it out, may be far off."]}, "run_times": {"this_property": ["r²SCAN+rVV10 finite-difference Γ-point phonons with their ground state (9 atoms, 98 k-points): 4.1 min on 4 vCPUs (Intel Xeon).", "r²SCAN DFPT permittivity and Born charges with their ground state (9 atoms, 98 k-points, 300-point k-mesh for the density and further k-points of its own for the field's response): 74 s on 16 vCPUs (AMD EPYC).", "Together these used 36 vCPU-minutes."]}}